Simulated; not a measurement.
{"formula": "C4H12CaO10", "space_group": "P-1", "property": "point defect", "of": {"defect": "S on O's site", "site": ["O", "2i", 0.2978, 0.1417, 0.4013]}, "method": {"name": "r²SCAN+rVV10 supercell at one k-point, searched from several starting structures in PBEsol, corrected for its size, and set against HSE06's band edges", "program": "VASP 6.6.1, with our DFT code for the band edges and the permittivity, and pydefect 0.10.1 for the correction"}, "notes": ["Charges from +2 to −2 were calculated, in a supercell of 108 atoms whose images lie 8.5 Å apart. There, at one mean-value k-point, away from Γ, VASP relaxed 20 defect structures with PBEsol, and then, with r²SCAN+rVV10, the best at each charge that the defect held. A relaxation stops, often at its first step in the second functional, once it is predicted to gain under 4 meV more in the first or 8 meV in the second, and that gain is counted. One that runs out of steps may have up to 50 meV left. The size correction (after Kumagai and Oba) uses a static permittivity of 4.1 to 4.8 by axis. Of three sites it is on the one that is lowest at a charge of 0, by 0.37 and 0.60 eV in PBEsol. Its other charges were started only there, and on another site its levels may differ. Of the ten sites that O has, only three were calculated.", "An electron that might trap itself beside it wasn't sought. Only the nearest neighbours are listed, so longer bonds may be left out.", "The remaining notes are on the crystal's structure and ground state.", "The gap in r²SCAN+rVV10 is typically 20 to 30% too narrow, by our tests."], "caution": "Some of these results are doubtful; see the notes after them.", "values": {"stable_charges": null, "transition_levels": null, "formation_energy_with_fermi_level_at_valence_band_top_eV": null, "formation_energy_with_fermi_level_in_mid_gap_eV": null}, "structure": {"cell": {"a": 6.097, "b": 8.205, "c": 10.229, "alpha": 94.67, "beta": 105.09, "gamma": 108.43}, "sites": [["Ca", "2i", 0.1491, 0.3026, 0.2263], ["H", "2i", 0.0217, 0.2542, 0.7937], ["H", "2i", 0.1827, 0.5112, 0.9313], ["H", "2i", 0.1804, 0.9419, 0.045], ["H", "2i", 0.2122, 0.8629, 0.6338], ["H", "2i", 0.2542, 0.7834, 0.0328], ["H", "2i", 0.2306, 0.0195, 0.4097], ["H", "2i", 0.2825, 1.008, 0.7668], ["H", "2i", 0.2636, 0.2613, 0.6283], ["H", "2i", 0.3315, 0.5265, 0.5684], ["H", "2i", 0.3881, 0.1937, 0.0352], ["H", "2i", 0.4726, 0.1715, 0.4435], ["H", "2i", 0.5122, 0.1589, 0.178], ["C", "2i", 0.0778, 0.369, 0.746], ["C", "2i", 0.1222, 0.6522, 0.3856], ["C", "2i", 0.3108, 0.3745, 0.7087], ["C", "2i", 0.488, 0.3566, 0.837], ["O", "2i", 0.1113, 0.8168, 0.004], ["O", "2i", 0.1185, 0.5232, 0.8348], ["O", "2i", 0.1834, 0.5222, 0.4091], ["O", "2i", 0.2168, 0.8818, 0.7303], ["O", "2i", 0.2129, 0.7997, 0.4636], ["O", "2i", 0.2978, 0.1417, 0.4013], ["O", "2i", 0.3272, 0.5137, 0.1003], ["O", "2i", 0.3541, 0.152, 0.1175], ["O", "2i", 0.416, 0.5319, 0.6668], ["O", "2i", 0.4336, 0.2099, 0.8752]], "relaxed_in": "r²SCAN+rVV10", "starting_structure": "a measured one from the Crystallography Open Database"}, "ground_state": {"method": "r²SCAN+rVV10", "program": "our DFT code", "energy_above_hull_meV_per_atom": 71, "magnetic_order": "none"}, "notes_on_the_results": {"notes": ["The band edges are HSE06's, by our DFT code, 6.1 eV apart. Aligned by the mean electrostatic potential, HSE06's valence-band top lies 0.76 eV below r²SCAN+rVV10's, and its conduction-band bottom 0.57 eV above r²SCAN+rVV10's, whose gap is 4.81 eV with the supercell's settings. Unless it is said below, a deep level stays put while those edges move, so its depth changes by that edge's shift.", "The defect's levels aren't settled, since at a charge of +2 and +1 a run didn't finish or didn't settle.", "The study goes on without counting those runs of the defect, so none of the numbers below is settled. As the Fermi level rises through the gap, the defect's charge goes from +2 to +1, then 0, then −1, then −2. (+2/+1) lies 1.25 eV above the valence-band top and 4.89 eV below the conduction-band bottom. (+1/0) lies 1.38 eV above the valence-band top and 4.75 eV below the conduction-band bottom: its hole traps itself on a single S (one with 1 Ca and 2 H neighbours). That comes from the closed shell's own orbital, counted from the band edge, which avoids the self-interaction that spreads such a carrier. This level moves with that edge, so HSE06's shift is no part of its depth. (0/−1) lies 5.26 eV above the valence-band top and 0.87 eV below the conduction-band bottom. (−1/−2) lies 5.30 eV above the valence-band top and 0.84 eV below the conduction-band bottom.", "At a charge of 0, it has 2 H at 1.36 Å, where O had 2 H at 0.98 Å, and lies 0.3 Å off the site. At a charge of −1, with one unpaired electron and 76% of the atoms' spin on one C and one O, it has 1 H at 1.34 Å, where O had 2 H at 0.98 Å (of which 1 H is now 1.87 Å away), and lies 0.5 Å off the site, and one H atom has moved 1.2 Å away from the defect's site. At a charge of +2, it has 1 H at 1.34 Å, where O had 2 H at 0.98 Å (of which 2 H are now 1.82 Å away), and lies 0.3 Å off the site, and 2 H atoms have moved 1.2 to 1.3 Å off their sites. At a charge of −2, it has 1 H at 1.34 Å, where O had 2 H at 0.98 Å (of which 1 H is now 1.87 Å away), and lies 0.4 Å off the site, and one C atom has moved 0.9 Å away from the defect's site. At a charge of +1 the defect has the trapped hole. 88% of its orbital is on one S. The S's 2 bonds to H, of 1.36 Å, lengthen by between 0.35 and 0.42 Å, and its bond to Ca, of 2.86 Å, lengthens by 0.07 Å. The S moves 0.34 Å relative to those neighbours. A bond forms between one H and one O, which close from 1.71 to 1.09 Å.", "Formation energy, not settled: 1.27 eV with the Fermi level in mid-gap (−1.36 eV at the valence-band top and −0.44 eV at the conduction-band bottom), with chemical potentials, counted from the elements at 0 K, of −0.18 eV for S and −2.08 eV for O, in equilibrium with elemental C, solid CO₂ from the Materials Project, solid CaCO₃·6H₂O from the Materials Project, solid CaCO₃ from the Materials Project and solid CaSO₄ from the Materials Project. By these energies the crystal can't form from H₂ and O₂ at 1000 K and 1 bar (−0.71 eV for H and −1.10 eV for O), so, of the growths that its competing phases allow, the one that needs the least of those gases is taken, whether or not it is the best. Where the energy is below zero, the defect would form until it had moved the Fermi level. These energies put the crystal 71 meV per atom above its competing phases of other formulas, so it is taken as level with them, which narrows the chemical potentials' range or fixes them.", "At a charge of +1 the defect can capture an electron from the conduction-band bottom, which frees 4.75 eV. Its luminescence isn't settled, since its levels aren't, so these numbers are only for information. The atoms then move, by 3.2 amu^½ Å in mass-weighted distance, and give 1.68 eV to phonons, so the emission peaks at 3.07 eV. Of that relaxation, 0.38 eV is the correction for the cell's size, mostly for the ions' polarisation beyond it. The motion and its forces are only those within the cell. By the forces that set off that motion, the phonons' mean energy is 112 meV, and so the Huang–Rhys factor is 15. That makes the band 1.02 eV wide at half its height in the cold, and 1.04 eV at 300 K. The two states' parabolas cross 1.4 eV up, which is the classical barrier to capture without light. Any error in HSE06's gap passes into these energies.", "At a charge of +2, +1 and −2 at least one starting structure didn't settle, or rearranged the whole cell, and is left out.", "The remaining notes are on the crystal's structure and ground state.", "Its volume ends 5% smaller than in the measured structure from which it began. The calculation leaves out thermal and zero-point expansion."], "on_the_method": {"known_error": "This sort of defect wasn't checked systematically, but donors' levels deeper than 0.1 eV were 0.4 eV from measured ones on average, and anion vacancies' 0.6 eV; formation energies were 0.5 eV off for Schottky and Frenkel pairs, nearly all in halides, and a like calculation of neutral oxygen vacancies was 0.8 eV off."}}, "run_times": {"this_property": ["Our DFT code, r²SCAN single point, 2 runs (54 atoms): 11 s (24 k-points) and 20 s (90 k-points) on 16 vCPUs (AMD EPYC).", "Our DFT code, r²SCAN single point with band energies, 3 runs (54 atoms, 24 k-points): from 12 s (bands at 15 k-points) to 31 s (bands at 114 k-points) on 16 vCPUs (AMD EPYC), summing to 57 s.", "Our DFT code, HSE06 single point with band energies (54 atoms, 12 k-points, bands at 2 k-points): 2.6 min on 16 vCPUs (AMD EPYC).", "Our DFT code, r²SCAN single point with band energies (54 atoms, 60 k-points, bands at 4 k-points): 13 s on 16 vCPUs (AMD EPYC).", "Our DFT code, r²SCAN DFPT Γ-point phonons, permittivity and Born charges with their ground state (54 atoms, 24 k-points, further k-points of its own for the field's response): 2.2 min on 16 vCPUs (AMD EPYC).", "pydefect, finite-size charge corrections, 42 runs: 2 to 9 s each on 4 vCPUs, summing to 2.5 min.", "Its runs, timed or not, include those on the perfect crystal, and any on an element, but not those behind its hull of competing phases."]}}